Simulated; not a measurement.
{"formula": "La4SnBiO", "space_group": "Cmcm", "property": "orbital make-up of the electronic states", "method": {"name": "r²SCAN+rVV10, with Löwdin's projections of the states", "program": "our DFT code", "known_error": "In our tests on 61 crystals, our DFT code and VASP agreed within 0.05 eV on a centre and 1 point on a share nine times in ten, but another choice of orbitals often changes a share by 10 to 60% of itself, and typically moves a centre by 0.1 eV, or by 0.3 for an early metal's d and 0.7 for a metal's p."}, "notes": ["Our DFT code projects the states on free atoms' orbitals, made orthogonal by Löwdin's method, and our own script averages over energy, so counts and shares are approximate.", "A shell's centre is the mean energy of the middle 80% of its filled states, over all its element's atoms, and its marks are the means around their 10% and 90% points. Its count includes its share of the bonds, so a formally empty shell has one too.", "What a shell has below the lowest energy that is counted, as in the 2s bands of N, O and F, is left out, so its count can be short.", "Energies are from the Fermi level, and states are counted down to −12 eV, or −17 for Sn 5s and Bi 6s. A shell may have gaps between its marks, so its centre is a mean and needn't be a level. Weight in a distant band can pull a mark far out, and the centre too.", "Densities of states are of both spins, and are converged to about 5%, except beside narrow peaks and in dips. Those at the Fermi level are averaged over about 0.1 eV, so beside a steep edge they take in its tail.", "The rest of the states lies in shells that aren't named, such as most elements' outer s, or in no orbital, as between the atoms. Most metals' empty p shells aren't projected on, so their neighbours' counts and shares take in part of that weight.", "The d shell of La is wide enough to take in part of the neighbours' states, so its weight in the filled states and at the Fermi level can be too high.", "The f shell of La is empty in the free atom, so its count is mixed in from other states, and its weight in the filled states and at the Fermi level depends much on the projection.", "These states are calculated without spin–orbit coupling, which would split Bi 6p and Sn 5p.", "The remaining notes are on the crystal's structure and ground state.", "r²SCAN+rVV10 can give a metal moments that are too large, or that the real one lacks, and can choose the wrong order."], "structure": {"cell": {"a": 6.743, "b": 18.399, "c": 6.693}, "sites": [["La", "4c", 0, 0.0656, 0.25], ["La", "4c", 0, 0.4213, 0.25], ["La", "8d", 0.25, 0.25, 0], ["Sn", "4c", 0, 0.886, 0.25], ["Bi", "4c", 0, 0.611, 0.25], ["O", "4c", 0, 0.2925, 0.25]], "relaxed_in": "r²SCAN+rVV10", "starting_structure": "a calculated one from the Alexandria database"}, "values": {"filled_shells": {"La 5d": {"electrons_per_atom": 1.9, "centre_eV": -2.0, "lower_mark_eV": -6.1, "upper_mark_eV": -0.2}, "La 4f": {"electrons_per_atom": 0.2, "centre_eV": -2.05, "lower_mark_eV": -5.3, "upper_mark_eV": -0.2}, "Sn 5s": {"electrons_per_atom": 1.4, "centre_eV": -6.94, "lower_mark_eV": -7.2, "upper_mark_eV": -6.2}, "Sn 5p": {"electrons_per_atom": 3.0, "centre_eV": -1.54, "lower_mark_eV": -2.6, "upper_mark_eV": -0.8}, "Bi 6s": {"electrons_per_atom": 1.6, "centre_eV": -10.86, "lower_mark_eV": -11.0, "upper_mark_eV": -10.7}, "Bi 6p": {"electrons_per_atom": 3.7, "centre_eV": -2.42, "lower_mark_eV": -3.2, "upper_mark_eV": -1.6}, "O 2p": {"electrons_per_atom": 4.7, "centre_eV": -5.11, "lower_mark_eV": -5.8, "upper_mark_eV": -4.2}}, "states_at_the_fermi_level_per_eV_per_atom": 0.57, "mean_states_per_eV_per_atom_in_ranges_from_the_fermi_level": {"−1.5 to 0 eV": 0.55, "−0.3 to 0 eV": 0.69, "0 to 0.3 eV": 0.54, "0 to 1.5 eV": 0.95}, "shares_at_the_fermi_level_percent": {"La 5d": 77, "La 4f": 8, "Sn 5p": 5, "Bi 6p": 2, "O 2p": 2, "the rest": 5}, "states_at_the_fermi_level_per_eV_per_atom_of_its_element": {"La 5d": 0.76, "La 4f": 0.084, "Sn 5s": 0.008, "Sn 5p": 0.22, "Bi 6s": 0.004, "Bi 6p": 0.087, "O 2p": 0.064}}, "ground_state": {"method": "r²SCAN+rVV10", "program": "our DFT code", "energy_above_hull_meV_per_atom": 37, "magnetic_order": "ferromagnetic"}, "notes_on_the_results": {"notes": ["Within 1.5 eV of the Fermi level the density of states, per eV and atom and averaged over about 0.1 eV, is highest (2.19) at the upper end of that range. Within 1.5 eV of the Fermi level it is lowest (0.30) at −0.65 eV."]}, "run_times": {"this_property": ["Our DFT code, r²SCAN+rVV10 single point with density of states (14 atoms, 6×6×6 k-mesh, 1,210-point k-mesh for the density of states, spin-polarised): 2.0 min on 16 vCPUs (AMD EPYC)."]}}